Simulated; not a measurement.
{"formula": "La6Au2S", "space_group": "P2_1/c", "property": "Mössbauer parameters", "of": {"nucleus": "197Au"}, "method": {"name": "r²SCAN", "program": "dft", "known_error": "Those of linear gold(I) were 11 to 38% too small, and those of square-planar gold(III) up to 1.9 mm/s off, most of all where the measured one is near zero. These runs use the DFT code's usual PAW data, as the ground state did."}, "notes": ["The hyperfine field rests on the calculated magnetic order, leaves out its orbital and dipolar parts, which can be as large, and isn't given as a value. It has hardly been tested at this nucleus, and may be several times off.", "Spin–orbit coupling is left out, which can move the gradients at and beside Au. In our tests it moved some heavy elements' by next to nothing, and Bi's in Bi₂Se₃ by over half.", "The gradients are those of the magnetic state, whose order, uneven filling of the orbitals or slight distortion can give a site a gradient or an asymmetry that the structure's symmetry forbids.", "The line was fitted to shifts from −1.47 to +2.45 mm/s, so one outside that range may be further off."], "caution": "The crystal's structure or ground state is in some doubt; see the notes after the results.", "structure": {"cell": {"a": 7.034, "b": 7.675, "c": 12.666, "beta": 121.26}, "sites": [["La", "4e", 0.0987, 0.0347, 0.2519], ["La", "4e", 0.2385, 0.6709, 0.0661], ["La", "4e", 0.404, 0.1908, 0.0707], ["Au", "4e", 0.3284, 0.1147, 0.7636], ["S", "2a", 0, 0, 0]], "relaxed_in": "r²SCAN", "starting_structure": "a calculated one from the Alexandria database"}, "values": {"sites": {"Au": {"isomer_shift_mm_per_s": null, "quadrupole_splitting_mm_per_s": 2.62, "Vzz_1e21_V_per_m2": 23.9, "asymmetry": 0.45, "Vzz_axis": "at 43° to its shortest bond (to La)", "contact_hyperfine_field_T": null}}}, "ground_state": {"method": "r²SCAN", "program": "dft", "energy_above_hull_meV_per_atom": 55, "magnetic_order": "ferromagnetic", "kind_of_order_is_decided_in_this_method": false}, "notes_on_the_results": {"notes": ["The parameters are for atoms at rest. Velocities are for the γ ray of 77.3 keV. The splitting has the sign of eQVzz, for the ground level's tabulated quadrupole moment Q of +547 mb (Stone, IAEA, INDC(NDS)-0833, 2021).", "At Au the isomer shift comes out as +7.46 mm/s.", "At Au the calculation gives a contact hyperfine field of +16.7 T, counted as positive along the crystal's net spin moment.", "By Löwdin's projections in the DFT code, Au's d orbitals hold 9.53 electrons, and dxy + dx²−y² − (dxz + dyz)/2 − dz² is +0.01, with z along the axis of Vzz. These counts move charge from anions to cations, so they compare only between sites with like neighbours, and to about 0.03 electron. A positive imbalance makes Vzz more positive, but uneven p orbitals, which aren't counted, often outweigh it.", "The isomer shift is against a source in Pt, from the density at the nucleus by a straight line that is fitted to the measured shifts of 12 sites. It misses those by nearly a fifth of their range, so the shift isn't given as a value.", "The remaining notes are on the crystal's structure and ground state.", "The magnetic order is undecided, since a rougher run with opposed spins, which are slight within the atomic spheres, ended near or below parallel spins and wasn't followed up. DFT often gives a metal weak moments that the real one lacks, so this one's may not be real."]}, "run_times": {"this_property": ["r²SCAN single point with electric field gradients (18 atoms, 336 k-points, spin-polarised): 12 min on 16 vCPUs (Intel Xeon).", "r²SCAN single point with electric field gradients on a coarser k-mesh as a check (18 atoms, 168 k-points, spin-polarised): 11 min on 16 vCPUs (Intel Xeon).", "r²SCAN single point (18 atoms, 168 k-points, spin-polarised): 4.8 min on 16 vCPUs (Intel Xeon).", "Together these used 7.4 vCPU-hours."]}}